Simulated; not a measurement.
{"formula": "C5H5Cl2N3", "space_group": "Iba2", "property": "relaxed structure and formation energy", "method": {"name": "r²SCAN+rVV10", "program": "dft", "known_error": "On molecular and organic crystals with hydrogen in our tests, none with a Hubbard U, it put 14 formation energies 0.1 eV per atom below their measured enthalpies, and made volumes 5% too small, on average. Its competing phases and elements may have used any of our builds. Put on one zero, their energies agreed within 0.13 meV per atom in nine of ten, but about one magnetic run in fifty ended in another state."}, "notes": ["A learned potential took the relaxation's first steps, and DFT finished it. No distortion of lower symmetry was looked for, except any that an order of spins or orbitals brings, so the crystal may be unstable against one.", "The hull is built from a list of measured and predicted phases of these elements, in the same method. Most of those were relaxed by a learned potential and then loosely by DFT, which in a few left the potential's cell as it was.", "The formation energy leaves out zero-point energy, which matters with so much hydrogen, and in our tests those of compounds rich in N–H bonds lay 0.06 to 0.19 eV per atom below their measured enthalpies.", "The cohesive energy is relative to free atoms, and not to free molecules.", "An organic compound can lie far above the hull and still keep, since its bonds change only over high barriers.", "The groups are judged by their atoms' distances, and leave out bonds to metals.", "A label such as C1 counts that element's sites, in the structure's order.", "The formation energy is relative to graphite, H₂ molecules, N₂ molecules and Cl₂ molecules.", "Our list of phases has no other structure of this formula, so none was compared.", "In a crystal of molecules, the gap in r²SCAN+rVV10 was typically 35 to 45% narrower than by G₀W₀ in our tests."], "values": {"formation_energy_eV_per_atom": -0.167, "energy_above_hull_meV_per_atom": 211, "cohesive_energy_eV_per_atom": 4.65, "band_gap_eV": 2.88, "gap_is_direct": false, "least_direct_gap_eV": 3.04, "density_g_per_cm3": 1.83, "volume_Å3_per_atom": 10.75, "magnetic_order": "none", "covalent_groups_of_non_metals_per_formula_unit": {"C5H5Cl2N3": 1}, "dimensions_of_bonding": 0, "is_polar": true, "nearest_neighbours_Å": {"H–N": 1.01, "C–H": 1.08, "C–N": 1.34, "C–C": 1.38, "C–Cl": 1.73}, "neighbours": {"C1": "1 H at 1.08 Å and 2 C at 1.38 Å (C–C–C 119°)", "C2 and C3": "2 N at 1.34 to 1.37 Å and 1 C at 1.40 Å", "C4 and C5": "2 C at 1.38 to 1.40 Å (119 to 120° apart) and 1 Cl at 1.73 to 1.74 Å", "H1": "1 N at 1.02 Å, facing 1 N at 2.06 Å (N–H···N 176°)", "H2 and H5": "1 N at 1.01 to 1.02 Å, facing 1 N at 2.27 to 2.39 Å (N–H···N 136 to 155°)", "H3": "1 C at 1.08 Å", "H4": "1 N at 1.01 Å, facing 1 Cl at 2.52 Å (N–H···Cl 152°)", "N1 and N2": "2 H at 1.01 to 1.02 Å (113 to 116° apart) and 1 C at 1.36 to 1.37 Å", "N3": "2 C at 1.34 Å (121° apart)", "Cl1 and Cl2": "1 C at 1.73 to 1.74 Å"}, "lowest_mixture_of_other_formulas": [{"formula": "NH4Cl", "space_group": "P-43m", "share_of_atoms": 0.5, "formation_energy_eV_per_atom": -0.706, "structure_is_from": "the Materials Project"}, {"formula": "C", "share_of_atoms": 0.317}, {"formula": "N2", "space_group": "P4_2/mnm", "share_of_atoms": 0.117, "formation_energy_eV_per_atom": -0.047, "structure_is_from": "the Materials Project"}, {"formula": "C2Cl6", "space_group": "Pnma", "share_of_atoms": 0.067, "formation_energy_eV_per_atom": -0.301, "structure_is_from": "the Materials Project"}], "energy_above_that_mixture_meV_per_atom": 211}, "measured": ["Measured at 103 K: a = 11.552 Å, b = 23.163 Å and c = 4.972 Å (Pilati and Cozzi, CrystEngComm, 2011; COD 7206226). The relaxed volume is 3.1% smaller. In the measured cell, the relaxed fractional coordinates put every atom but H within 0.05 Å of its measured place, and every H within 0.23 Å. A measured place of H is often rough, above all where it was found with X-rays, which hardly see H and put it too near the atom that it is bonded to.", "Measured: volume 11.09 Å³/atom (103 K, diffraction)."], "structure": {"cell": {"a": 11.432, "b": 23.038, "c": 4.897}, "sites": [["C", "8c", 0.1441, 0.133, 0], ["C", "8c", 0.1719, 0.3473, 0.28], ["C", "8c", 0.179, 0.4161, 0.6291], ["C", "8c", 0.2002, 0.092, 0.1595], ["C", "8c", 0.2081, 0.164, 0.8104], ["H", "8c", 0.0278, 0.339, 0.0452], ["H", "8c", 0.0316, 0.4444, 0.8049], ["H", "8c", 0.0512, 0.1406, 0.0229], ["H", "8c", 0.1417, 0.2939, 0.9551], ["H", "8c", 0.1548, 0.4698, 0.9553], ["N", "8c", 0.1029, 0.3184, 0.1001], ["N", "8c", 0.1171, 0.4554, 0.7809], ["N", "8c", 0.1186, 0.3865, 0.4406], ["Cl", "8c", 0.1238, 0.0518, 0.3992], ["Cl", "8c", 0.1402, 0.2146, 0.6]], "relaxed_in": "r²SCAN+rVV10", "before_relaxation": {"source": "a measured one from the Crystallography Open Database", "space_group": "Iba2", "cell": {"a": 11.552, "b": 23.163, "c": 4.972}, "sites": [["C", "8c", 0.1449, 0.1325, 0], ["C", "8c", 0.1729, 0.347, 0.2857], ["C", "8c", 0.1793, 0.4158, 0.6275], ["C", "8c", 0.201, 0.092, 0.1572], ["C", "8c", 0.2083, 0.1636, 0.8144], ["H", "8c", 0.0371, 0.3339, 0.0661], ["H", "8c", 0.0453, 0.4454, 0.8031], ["H", "8c", 0.0633, 0.1395, 0.0191], ["H", "8c", 0.1337, 0.2946, 0.9911], ["H", "8c", 0.1475, 0.4646, 0.9221], ["N", "8c", 0.1046, 0.3177, 0.1085], ["N", "8c", 0.1177, 0.4554, 0.7762], ["N", "8c", 0.119, 0.3858, 0.444], ["Cl", "8c", 0.1256, 0.0518, 0.3937], ["Cl", "8c", 0.1408, 0.2138, 0.607]]}}, "notes_on_the_results": {"notes": ["The strongest bonds, judged by their lengths, form separate C₅H₅N₃Cl₂ groups, and the shortest contact between those is H–N at 2.06 Å. Between atoms other than H it is N–N at 3.08 Å.", "The relaxed crystal is itself among the listed phases, and the Materials Project or the COD lists a sample in its space group.", "No moments survive from a start with parallel spins.", "The band gap is indirect, from the zone-boundary point k = (0, 1, 0) to a point near k = (0, 0.17, 0.43). The least direct gap lies at a point near k = (0, 1, 0.35). Here k is in the reciprocal axes of the conventional cell."]}, "run_times": {"relaxation_and_ground_state": ["The learned potential PET-MAD, first guess at the structure, which DFT may not use (60 atoms): 39 s on 4 vCPUs (AMD EPYC).", "r²SCAN+rVV10 single point (60 atoms, 15 k-points, spin-polarised): 21 s on 16 vCPUs (Intel Xeon).", "r²SCAN+rVV10 relaxation, 3 runs (60 atoms): from 11 s (15 k-points, 2 steps) to 49 s (15 k-points, 11 steps) on 16 vCPUs (Intel Xeon), summing to 95 s.", "r²SCAN+rVV10 single point with band energies, 2 runs (60 atoms, 15 k-points): 23 s (bands at 20 k-points) and 33 s (bands at 36 k-points) on 16 vCPUs (Intel Xeon).", "Together these used 48 vCPU-minutes."]}}